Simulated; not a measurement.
{"material": "amorphous Al₅₉Zr₄₁ oxide", "nominal_atomic_percent": {"Al": 21.81, "O": 63.03, "Zr": 15.16}, "how_its_cells_were_made": "The learned potential PET-MAD-S 1.6 cooled 6 melts of about 100 atoms (starting temperature 3400 to 4000 K) at 74 to 89 K/ps, with its pressure corrected to DFT's, to 45% of their starting temperature, and then to 300 K in a few ps. VASP, in r²SCAN+rVV10 without spin, then relaxed each glass's atoms and volume at 0 K. Springs kept the hot anions from pairing. So fast a quench leaves more disorder than a real glass has, and the composition may really crystallise or unmix.", "cell": "Number 4 of 6. One cell's values scatter about the glass's.", "atoms_in_the_cell": {"Al": 22, "O": 63, "Zr": 15}, "structure": {"method": "A learned potential's quench, last relaxed in r²SCAN+rVV10 by our DFT code.", "cubic_cell_side_angstrom": 10.397, "positions_angstrom": {"Al": [[3.75, 6.36, 2.39], [1.9, 8.62, 0.5], [2.48, 9.29, 7.6], [2.29, 1.91, 7.66], [0.97, 3.83, 9.25], [5.98, 5.57, 9.56], [6.31, 5.91, 2.01], [6.56, 3.1, 8.92], [4.51, 3.78, 6.43], [1.92, 1.08, 4.8], [4.27, 7.61, 10.22], [2.05, 8.56, 3.57], [9.65, 9.6, 0.54], [1.66, 1.32, 0.33], [4.22, 3.67, 3.7], [6.22, 2.0, 1.18], [5.4, 8.23, 4.0], [8.79, 5.43, 3.98], [3.34, 0.89, 2.44], [6.06, 5.39, 5.01], [9.88, 7.56, 2.47], [1.46, 7.22, 6.31]], "O": [[9.66, 4.15, 9.28], [3.1, 7.7, 6.88], [7.74, 1.02, 1.57], [10.35, 0.71, 1.1], [1.22, 1.9, 6.23], [0.85, 8.57, 7.33], [2.3, 2.3, 1.76], [4.77, 5.77, 0.94], [2.93, 4.72, 2.59], [8.58, 10.13, 9.6], [4.91, 9.09, 5.48], [0.02, 4.73, 4.08], [2.71, 10.32, 6.04], [3.08, 8.67, 9.36], [1.19, 7.6, 4.66], [6.4, 7.2, 5.12], [7.4, 3.25, 0.24], [9.41, 10.02, 4.08], [8.75, 9.89, 6.86], [7.77, 4.98, 5.41], [0.61, 2.09, 9.53], [3.04, 4.07, 5.2], [5.41, 8.97, 0.14], [5.03, 0.6, 1.72], [2.22, 10.3, 3.48], [3.87, 2.17, 6.92], [4.96, 6.78, 8.87], [8.94, 7.21, 3.9], [5.1, 4.02, 9.55], [6.67, 0.87, 6.16], [4.88, 10.16, 7.84], [7.3, 4.92, 8.56], [8.67, 8.6, 1.56], [9.46, 3.61, 6.61], [5.05, 3.14, 2.0], [5.14, 5.48, 3.43], [5.98, 1.37, 9.75], [8.95, 7.3, 6.58], [8.18, 2.35, 4.17], [7.78, 5.11, 2.57], [0.69, 5.71, 6.8], [0.41, 8.79, 9.96], [0.75, 2.25, 3.8], [2.99, 7.33, 1.03], [7.09, 6.21, 0.4], [0.96, 8.45, 2.11], [2.62, 10.29, 0.89], [10.19, 5.96, 1.7], [3.29, 2.09, 9.95], [8.01, 2.03, 8.31], [9.73, 3.23, 1.42], [6.87, 8.45, 7.74], [1.94, 3.67, 7.85], [5.58, 3.53, 4.9], [5.99, 7.63, 2.38], [2.31, 0.4, 8.56], [6.69, 9.53, 3.72], [3.69, 1.75, 4.07], [6.06, 3.23, 7.24], [3.68, 7.8, 3.49], [4.99, 5.55, 6.44], [9.27, 6.67, 9.16], [1.74, 4.45, 0.28]], "Zr": [[4.18, 0.21, 9.74], [9.49, 8.49, 8.24], [7.64, 2.78, 6.04], [8.97, 5.46, 7.48], [7.0, 0.05, 8.03], [8.79, 5.18, 0.45], [6.7, 9.43, 1.69], [0.93, 4.0, 2.37], [9.39, 1.32, 3.11], [4.65, 0.65, 5.78], [3.68, 3.82, 0.6], [8.24, 8.76, 5.19], [9.02, 1.98, 10.13], [5.16, 7.56, 6.94], [1.02, 3.91, 5.81]]}}, "density": {"method": "The volume that VASP's r²SCAN+rVV10 gave after the learned potential's quench.", "known_error": "It was 4% from the measured density (root mean square) in 45 oxide glasses and dense films.", "g_per_cm3": 4.39}, "thermal_conductivity": {"method": "Calculated by the harmonic theory of Allen and Feldman, in r²SCAN+rVV10 without spin, by our plane-wave PAW DFT code. That relaxed the cell's atoms again at its volume, to 0.003 eV/Å, and found its force constants by perturbation theory, at 500 eV and Γ. They were interpolated to 4×4×4 wavevectors, with the long-ranged forces of the Born charges. A mode's diffusivity sums its couplings to the others by the heat flux, and we gave that sum's delta function a Gaussian's standard deviation of 1.4 meV, which is four spacings of the lower half of the modes. The modes have Bose–Einstein statistics, and the structure is frozen at every temperature. Anharmonicity, the long free paths of sound waves, any electrons' heat and a film's interfaces are left out.", "known_error": "It usually reads low, and it failed its check on films. For about 55 bulk oxide glasses at room temperature, it gave a median 0.8 of the measured value, and 0.65 to 1.1 for eight in ten. About a quarter of those were measured as diffusivities, which we multiplied by our own heat capacities. For 19 oxide and nitride films the median was 0.8 too, but that range was 0.5 to 1.6, and it predicted the changes between one laboratory's films no better than assuming none. In–Zn and In–Ga–Zn oxides read 0.45 to 0.75, and no oxide of Hf or Zr could be checked. Other temperatures are nearly unchecked, and the cold values can be much lower still, as Si₃N₄'s was at 100 K.", "at_300_k_w_per_m_k": 1.16, "along_x_y_and_z_at_300_k_w_per_m_k": [1.18, 1.14, 1.16], "by_temperature_w_per_m_k": {"100 K": 0.469, "150 K": 0.718, "200 K": 0.911, "250 K": 1.05, "300 K": 1.16, "400 K": 1.29, "500 K": 1.37, "600 K": 1.42}}, "dielectric_response": {"method": "Perturbation theory in r²SCAN+rVV10 by our DFT code, on a shifted 2×2×2 mesh, with the ions' part from the harmonic modes at Γ. One soft mode can dominate that part in a cell.", "known_error": "These weren't themselves checked against measurements. In 356 oxide cells both constants were a median 2% above those of a method in VASP, whose static constant erred by about 25% against measured oxides. That one was 1.6 to 1.8 times too high for five of nine films with much La or Zr, and only 0.4 to 0.6 of the four highest measured constants, those of Nb₂O₅, SrTa₂O₆, LaLuO₃ and a bismuth borate.", "electronic_dielectric_constant": 3.74, "static_dielectric_constant": 17.5, "mean_born_charges_e": {"Al": 2.95, "O": -2.19, "Zr": 4.85}}, "run_times": ["r²SCAN+rVV10 relaxation, perturbation theory with a field and Allen–Feldman sums in our DFT code (100 atoms): 373 s on 16 vCPUs (AMD EPYC)."]}